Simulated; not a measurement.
{"material": "amorphous Hf₅₇Si₃₅Mg₈ oxide", "nominal_atomic_percent": {"Hf": 19.52, "Mg": 2.74, "O": 65.75, "Si": 11.99}, "how_its_cells_were_made": "The learned potential PET-MAD-S 1.6 cooled 6 melts of about 100 atoms (starting temperature 4200 to 4500 K) at 93 to 99 K/ps, with its pressure corrected to DFT's, to 45% of their starting temperature, and then to 300 K in a few ps. VASP, in r²SCAN+rVV10 without spin, then relaxed each glass's atoms and volume at 0 K. Springs kept the hot anions from pairing. So fast a quench leaves more disorder than a real glass has, and the composition may really crystallise or unmix.", "cell": "Number 3 of 6. One cell's values scatter about the glass's.", "atoms_in_the_cell": {"Hf": 20, "Mg": 2, "O": 66, "Si": 12}, "structure": {"method": "A learned potential's quench, last relaxed in r²SCAN+rVV10 by our DFT code.", "cubic_cell_side_angstrom": 10.939, "positions_angstrom": {"Hf": [[1.87, 9.0, 4.62], [3.49, 8.27, 7.78], [9.11, 3.72, 9.7], [2.78, 7.27, 2.23], [5.47, 10.2, 10.32], [9.49, 0.39, 5.09], [0.37, 8.94, 10.13], [4.29, 1.86, 1.07], [8.44, 0.53, 8.26], [8.23, 8.2, 3.33], [8.91, 10.78, 0.64], [5.78, 6.93, 0.95], [4.16, 4.43, 3.31], [0.07, 5.74, 3.26], [0.9, 1.24, 9.93], [1.31, 10.84, 6.92], [5.6, 2.28, 8.46], [1.5, 3.89, 0.77], [7.1, 2.77, 5.2], [9.76, 8.52, 6.75]], "Mg": [[8.01, 7.35, 9.3], [1.68, 1.59, 4.1]], "O": [[7.84, 2.33, 8.83], [1.85, 5.53, 2.11], [9.21, 9.33, 4.7], [9.79, 1.25, 1.74], [5.26, 1.38, 10.31], [6.55, 8.66, 8.9], [1.27, 10.3, 8.86], [1.18, 7.42, 3.61], [5.54, 4.21, 8.79], [1.09, 1.83, 7.99], [1.89, 5.2, 10.26], [2.58, 1.01, 2.42], [9.89, 0.5, 9.79], [8.7, 5.72, 10.29], [9.38, 4.58, 7.94], [5.71, 3.38, 1.56], [7.77, 10.07, 2.34], [5.63, 8.82, 0.82], [6.24, 0.13, 8.05], [2.37, 1.42, 6.01], [3.83, 8.28, 4.29], [8.52, 1.51, 6.42], [3.31, 3.57, 1.67], [0.6, 4.9, 4.98], [0.81, 10.73, 4.76], [5.43, 8.84, 6.42], [10.2, 10.72, 6.98], [7.94, 4.45, 5.73], [2.29, 4.0, 6.8], [7.18, 6.05, 7.8], [2.58, 3.33, 4.2], [4.59, 6.29, 2.48], [5.77, 0.87, 2.11], [0.71, 8.53, 6.24], [6.15, 6.37, 10.07], [7.63, 0.94, 4.14], [9.89, 9.14, 0.55], [10.89, 3.06, 10.37], [10.17, 5.75, 1.36], [9.84, 8.32, 8.79], [7.96, 9.66, 6.99], [1.15, 10.62, 0.44], [4.53, 6.58, 7.96], [2.34, 9.33, 2.47], [7.94, 7.51, 1.26], [9.32, 6.68, 3.63], [5.69, 3.61, 4.12], [5.69, 10.19, 4.16], [2.0, 7.59, 9.0], [4.13, 9.54, 8.98], [3.77, 10.71, 0.59], [8.33, 3.19, 2.92], [6.51, 7.76, 4.17], [5.83, 2.33, 6.52], [1.36, 7.64, 0.46], [8.12, 3.13, 0.39], [10.38, 1.94, 4.16], [7.38, 5.27, 1.64], [3.62, 2.14, 8.25], [7.49, 10.72, 10.25], [0.08, 3.58, 2.33], [3.25, 5.6, 4.79], [2.35, 2.18, 10.89], [2.87, 9.61, 6.38], [3.69, 6.96, 0.25], [9.14, 6.74, 6.41]], "Si": [[2.3, 6.73, 10.37], [2.44, 2.47, 7.25], [9.85, 2.51, 2.72], [6.65, 0.07, 3.15], [2.14, 4.51, 5.25], [5.32, 8.72, 4.73], [6.45, 9.51, 7.55], [7.29, 3.62, 1.66], [8.69, 6.07, 0.94], [8.44, 5.38, 6.91], [2.42, 10.63, 1.49], [5.75, 5.77, 8.6]]}}, "density": {"method": "The volume that VASP's r²SCAN+rVV10 gave after the learned potential's quench.", "known_error": "It was 4% from the measured density (root mean square) in 45 oxide glasses and dense films.", "g_per_cm3": 6.36}, "thermal_conductivity": {"method": "Calculated by the harmonic theory of Allen and Feldman, in r²SCAN+rVV10 without spin, by our plane-wave PAW DFT code. That relaxed the cell's atoms again at its volume, to 0.003 eV/Å, and found its force constants by perturbation theory, at 500 eV and Γ. They were interpolated to 4×4×4 wavevectors, with the long-ranged forces of the Born charges. A mode's diffusivity sums its couplings to the others by the heat flux, and we gave that sum's delta function a Gaussian's standard deviation of 1.2 meV, which is four spacings of the lower half of the modes. The modes have Bose–Einstein statistics, and the structure is frozen at every temperature. Anharmonicity, the long free paths of sound waves, any electrons' heat and a film's interfaces are left out.", "known_error": "It usually reads low, and it failed its check on films. For about 55 bulk oxide glasses at room temperature, it gave a median 0.8 of the measured value, and 0.65 to 1.1 for eight in ten. About a quarter of those were measured as diffusivities, which we multiplied by our own heat capacities. For 19 oxide and nitride films the median was 0.8 too, but that range was 0.5 to 1.6, and it predicted the changes between one laboratory's films no better than assuming none. In–Zn and In–Ga–Zn oxides read 0.45 to 0.75, and no oxide of Hf or Zr could be checked. Other temperatures are nearly unchecked, and the cold values can be much lower still, as Si₃N₄'s was at 100 K.", "at_300_k_w_per_m_k": 0.649, "along_x_y_and_z_at_300_k_w_per_m_k": [0.616, 0.663, 0.668], "by_temperature_w_per_m_k": {"100 K": 0.344, "150 K": 0.461, "200 K": 0.544, "250 K": 0.605, "300 K": 0.649, "400 K": 0.708, "500 K": 0.743, "600 K": 0.766}}, "dielectric_response": {"method": "Perturbation theory in r²SCAN+rVV10 by our DFT code, on a shifted 2×2×2 mesh, with the ions' part from the harmonic modes at Γ. One soft mode can dominate that part in a cell.", "known_error": "These weren't themselves checked against measurements. In 356 oxide cells both constants were a median 2% above those of a method in VASP, whose static constant erred by about 25% against measured oxides. That one was 1.6 to 1.8 times too high for five of nine films with much La or Zr, and only 0.4 to 0.6 of the four highest measured constants, those of Nb₂O₅, SrTa₂O₆, LaLuO₃ and a bismuth borate.", "electronic_dielectric_constant": 3.38, "static_dielectric_constant": 11.1, "mean_born_charges_e": {"Hf": 4.69, "Mg": 2.21, "O": -2.12, "Si": 3.45}}, "run_times": ["r²SCAN+rVV10 relaxation, perturbation theory with a field and Allen–Feldman sums in our DFT code (100 atoms): 634 s on 16 vCPUs (AMD EPYC)."]}